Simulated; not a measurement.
{"formula": "Hf2ZrIn", "space_group": "P4/mmm", "property": "relaxed structure and formation energy", "method": {"name": "r²SCAN", "program": "dft", "known_error": "On alloys and other crystals with few anions or none in our tests, it missed measured formation enthalpies by 0.05 eV per atom and volumes by 1.5% on average. Its competing phases and elements may have used any of our builds. Put on one zero, their energies agreed within 0.13 meV per atom in nine of ten, but about one magnetic run in fifty ended in another state."}, "notes": ["A learned potential took the relaxation's first steps, and DFT finished it. No distortion of lower symmetry was looked for, except any that an order of spins or orbitals brings, so the crystal may be unstable against one.", "The values with spin–orbit coupling rest on a further run, with no atom moved. All the others leave it out.", "The hull is built from a list of measured and predicted phases of these elements, in the same method. Most of those were relaxed by a learned potential and then loosely by DFT, which in a few left the potential's cell as it was.", "In our tests the cohesive energies of 22 transition metals missed by 0.4 eV per atom on average, and a compound carries its elements' errors in proportion.", "The states at the Fermi level are averaged over about 0.1 eV.", "The formation energy is relative to hcp Hf, ω-Zr (lower in r²SCAN than its usual form) and tetragonal In.", "Our list of phases has no other structure of this formula, so none was compared."], "structure": {"cell": {"a": 4.425, "c": 4.444}, "sites": [["Hf", "2e", 0, 0.5, 0.5], ["Zr", "1a", 0, 0, 0], ["In", "1c", 0.5, 0.5, 0]], "relaxed_in": "r²SCAN", "before_relaxation": {"source": "a calculated one from the Open Quantum Materials Database", "space_group": "P4/mmm", "cell": {"a": 4.433, "c": 4.439}, "sites": [["Hf", "2e", 0, 0.5, 0.5], ["Zr", "1a", 0, 0, 0], ["In", "1c", 0.5, 0.5, 0]]}}, "values": {"formation_energy_eV_per_atom": -0.218, "energy_above_hull_meV_per_atom": 6, "cohesive_energy_eV_per_atom": 5.42, "band_gap_eV": 0.0, "states_at_fermi_level_per_eV_per_atom": 0.75, "unenhanced_sommerfeld_coefficient_mJ_per_K2_per_mol_of_atoms": 1.78, "density_g_per_cm3": 10.75, "volume_Å3_per_atom": 21.75, "magnetic_order": "none", "formation_energy_with_spin_orbit_eV_per_atom": -0.217, "band_gap_with_spin_orbit_eV": 0.0, "states_at_fermi_level_with_spin_orbit_per_eV_per_atom": 0.8, "dimensions_of_bonding": 3, "is_polar": false, "nearest_neighbours_Å": {"Hf–Hf": 3.13, "Zr–In": 3.13}, "neighbours": {"Hf": "4 Hf at 3.13 Å, 4 Zr at 3.14 Å and 4 In at 3.14 Å [cuboctahedron]", "Zr": "4 In at 3.13 Å and 8 Hf at 3.14 Å [cuboctahedron]", "In": "4 Zr at 3.13 Å and 8 Hf at 3.14 Å [cuboctahedron]"}, "lowest_mixture_of_other_formulas": [{"formula": "Hf3In", "space_group": "I4/mmm", "share_of_atoms": 0.4, "formation_energy_eV_per_atom": -0.185, "structure_is_by_analogy": true}, {"formula": "Zr5In3", "space_group": "I4/mcm", "share_of_atoms": 0.4, "formation_energy_eV_per_atom": -0.375, "structure_is_by_analogy": true}, {"formula": "Hf", "share_of_atoms": 0.2}], "energy_above_that_mixture_meV_per_atom": 6}, "notes_on_the_results": {"notes": ["The relaxed crystal is itself among the listed phases, one from OQMD.", "No lower state came from starting with parallel or opposed spins."]}, "run_times": {"relaxation_and_ground_state": ["The learned potential PET-MAD, first guess at the structure, which DFT may not use (4 atoms): 13 s on 4 vCPUs (AMD EPYC).", "r²SCAN single point, 18 runs: from 6 s (4 atoms, 360 k-points, light settings) to 22 s (8 atoms, 180 k-points, spin-polarised, light settings) on 4 vCPUs (AMD EPYC), summing to 3.7 min.", "r²SCAN relaxation (4 atoms, 432 k-points, 5 steps): 16 s on 4 vCPUs (AMD EPYC).", "r²SCAN relaxation (4 atoms, 2,420 k-points, 5 steps): 17 s on 16 vCPUs (AMD EPYC).", "r²SCAN single point with band energies (4 atoms, 490 k-points, bands at 238 k-points): 15 s on 4 vCPUs (AMD EPYC).", "r²SCAN single point with density of states (4 atoms, 1,458 k-points): 19 s on 4 vCPUs (AMD EPYC).", "r²SCAN+SOC single point with density of states (4 atoms, 1,458 k-points): 17 s on 16 vCPUs (AMD EPYC).", "Together these used 28 vCPU-minutes."]}}